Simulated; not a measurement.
{"material": "amorphous Ta₀.₆Ho₀.₄O₂.₁ on 4H-SiC", "family": "amorphous insulators on GaN and silicon carbide", "design": {"channel": "4H-SiC", "host": "Ta", "guest": "Ho", "share": 0.4, "nitrogen": 0}, "what": "one cell of amorphous Ta₀.₆Ho₀.₄O₂.₁", "formula": "Ho12Ta18O63", "method": "Quenched from the melt with the learned potential PET-MAD, which also gave the vibrations, and relaxed with its cell in r²SCAN (our DFT code). The gap with vibrations is from one snapshot, so its difference from the gap at rest is noisy. A gap is at Γ. It passes over one filled level for every 20 anions, and up to as many empty ones that are spread over fewer than ten atoms. The optical permittivity is from r²SCAN in VASP.", "check_against_measurements": {"summary": "Barriers for holes were compared with 18 photoemission values from three groups, mostly of simple oxides on GaN. A change of insulator within one group's values was 0.63 eV off, against 1.03 eV for predicting no change, but among the metal oxides alone it was hardly better than predicting no change. Barriers for electrons failed the same check (1.6 eV off, no better than no change), and oxynitrides, the interface's own dipole and the other properties are unchecked.", "properties": {"barrier for holes": {"bar": "missed, with an error in a change of 0.63 eV, where 0.5 was allowed and predicting no change gives 1.03", "least_change_taken_as_resolved": "0.65 eV"}}, "failed": {"barrier for electrons": "an error in a change of 1.63 eV, against a bar of 0.50 and 1.60 for predicting no change"}}, "known_limit": "Against 12 measured cases on GaN and SiC, ten of this method's conduction edges were within about 0.8 eV, as often high as low. MgO's was about 3 eV too low, and that of an oxide of Al and Ti 1.5 eV too high. So a change in the barrier for electrons between insulators was no better than predicting none. Where our DFT code holds a lanthanide's 4f shell in the core, it uses pslibrary's PAW files with an added f projector. That projector was set by agreement with VASP, so a repeat in VASP isn't wholly independent.", "caveats": ["The learned potential treated Ho as Y. DFT has Ho with its 4f shell in the core, so the edges leave out any 4f levels.", "By our own rule, a cell is partly crystallised if its cations' strongest Bragg peak is over half a perfect crystal's. Glassy ones have 0.15 to 0.4 of it, and some lie between.", "The hybrid's gaps of these glasses can miss those of real films by about 2 eV either way. Silica's is 9.9 eV against a measured 8.9 (Afanas'ev and Stesmans, 2000), and MgO's barriers on GaN are 2.3 eV for holes and 0.1 for electrons, against a measured 1.2 and 2.8 (Supardan and colleagues, 2019)."], "quench_ps": 14.1, "partly_crystallised": false, "density_g_cm3": 7.396, "optical_permittivity_zz": 3.765, "gap_ev": {"r2scan": 4.361, "hse06": 5.441, "dielectric_dependent_pbe0": 6.356, "dielectric_dependent_pbe0_with_vibrations": 5.857}, "cations": {"Ho": {"anions_around": 6.5, "median_bond_angstrom": 2.272}, "Ta": {"anions_around": 5.667, "median_bond_angstrom": 1.953}}, "largest_force_left_ev_angstrom": 0.031, "structure_from_learned_potential": {"lattice_angstrom": [[11.231, 0.0, 0.0], [0.0, 11.231, 0.0], [0.0, 0.0, 11.231]], "sites_fractional": [["O", 0.0644, 0.2787, 0.527], ["O", 0.8029, 0.4025, 0.097], ["O", 0.8445, 0.6166, 0.0374], ["Ta", 0.7007, 0.4996, 0.0096], ["O", 0.9076, 0.1265, 0.6069], ["Ho", 0.7721, 0.7739, 0.1643], ["Ta", 0.3885, 0.1646, 0.5554], ["Ta", 0.4051, 0.9914, 0.9728], ["O", 0.7107, 0.5901, 0.8471], ["O", 0.6826, 0.3533, 0.638], ["O", 0.0849, 0.6088, 0.6258], ["O", 0.6346, 0.6343, 0.1216], ["O", 0.053, 0.1149, 0.3309], ["Ho", 0.3959, 0.7898, 0.2689], ["Ta", 0.6299, 0.4691, 0.7527], ["O", 0.7508, 0.9882, 0.1464], ["O", 0.5903, 0.5655, 0.6053], ["O", 0.9083, 0.6554, 0.2701], ["O", 0.2219, 0.1377, 0.6346], ["Ta", 0.9899, 0.2679, 0.3726], ["Ta", 0.8776, 0.7163, 0.8847], ["O", 0.8926, 0.0566, 0.9651], ["O", 0.8666, 0.7676, 0.7288], ["O", 0.2897, 0.3579, 0.9031], ["O", 0.678, 0.3764, 0.8888], ["O", 0.9003, 0.2404, 0.2209], ["O", 0.1553, 0.3989, 0.7145], ["Ta", 0.5619, 0.9465, 0.6706], ["O", 0.384, 0.7436, 0.4862], ["O", 0.5542, 0.2037, 0.1919], ["Ho", 0.7278, 0.4841, 0.4883], ["O", 0.9654, 0.8713, 0.202], ["O", 0.7341, 0.693, 0.4837], ["O", 0.8264, 0.3054, 0.429], ["O", 0.5367, 0.7773, 0.6851], ["Ta", 0.4192, 0.232, 0.2881], ["O", 0.2057, 0.8513, 0.279], ["O", 0.4743, 0.4768, 0.8058], ["O", 0.3819, 0.3068, 0.6481], ["O", 0.4204, 0.4043, 0.2829], ["Ta", 0.3202, 0.4218, 0.7482], ["O", 0.1201, 0.0908, 0.0803], ["O", 0.4989, 0.2431, 0.4415], ["O", 0.6564, 0.4549, 0.3151], ["Ta", 0.0599, 0.749, 0.271], ["Ho", 0.7147, 0.9969, 0.9273], ["Ta", 0.0028, 0.4806, 0.7106], ["O", 0.5374, 0.6525, 0.3564], ["O", 0.1086, 0.1941, 0.8645], ["O", 0.0561, 0.4041, 0.3066], ["Ho", 0.2388, 0.4713, 0.2337], ["Ta", 0.1946, 0.2476, 0.9981], ["O", 0.2332, 0.5678, 0.4049], ["Ho", 0.7263, 0.1708, 0.5539], ["Ta", 0.6018, 0.0209, 0.2306], ["Ho", 0.9311, 0.064, 0.1597], ["O", 0.3106, 0.5679, 0.6564], ["O", 0.3494, 0.8913, 0.0883], ["Ta", 0.5658, 0.7242, 0.5219], ["O", 0.0705, 0.7432, 0.4392], ["Ho", 0.219, 0.0455, 0.2497], ["Ta", 0.2342, 0.6629, 0.5375], ["O", 0.9442, 0.3206, 0.737], ["Ta", 0.0403, 0.1936, 0.6741], ["Ho", 0.7193, 0.2921, 0.2436], ["Ho", 0.9162, 0.7137, 0.5559], ["Ta", 0.2282, 0.9649, 0.6879], ["O", 0.5452, 0.1208, 0.6198], ["O", 0.3366, 0.1396, 0.9857], ["O", 0.5883, 0.8556, 0.2475], ["O", 0.1218, 0.6247, 0.1742], ["Ho", 0.0615, 0.9876, 0.9168], ["O", 0.9675, 0.5585, 0.8496], ["O", 0.5664, 0.4314, 0.0905], ["Ta", 0.5298, 0.5392, 0.2253], ["O", 0.2986, 0.1601, 0.4087], ["O", 0.5968, 0.893, 0.5066], ["O", 0.1962, 0.8206, 0.6209], ["O", 0.8787, 0.5241, 0.6017], ["Ho", 0.9685, 0.4992, 0.1401], ["O", 0.6904, 0.1006, 0.3524], ["O", 0.7609, 0.817, 0.9638], ["O", 0.1178, 0.3784, 0.0712], ["O", 0.3811, 0.9895, 0.6066], ["O", 0.2773, 0.2444, 0.1889], ["O", 0.5079, 0.9626, 0.8365], ["O", 0.7115, 0.9961, 0.7189], ["O", 0.0661, 0.0122, 0.7212], ["O", 0.2656, 0.9465, 0.8486], ["O", 0.4272, 0.0371, 0.2727], ["O", 0.008, 0.8002, 0.9331], ["O", 0.3801, 0.6121, 0.1842], ["O", 0.5539, 0.0244, 0.0502]]}, "structure_after_r2scan": {"lattice_angstrom": [[11.377, 0.059, -0.18], [0.059, 11.167, 0.018], [-0.18, 0.018, 11.038]], "sites_fractional": [["O", 0.063, 0.2859, 0.5285], ["O", 0.8068, 0.4122, 0.1096], ["O", 0.8428, 0.6229, 0.0366], ["Ta", 0.7036, 0.5045, 0.0129], ["O", 0.9077, 0.1302, 0.6026], ["Ho", 0.7718, 0.7757, 0.1617], ["Ta", 0.3867, 0.1664, 0.5593], ["Ta", 0.4083, 0.9857, 0.9725], ["O", 0.7095, 0.5888, 0.8437], ["O", 0.6842, 0.3488, 0.6401], ["O", 0.087, 0.6109, 0.6277], ["O", 0.634, 0.6348, 0.1202], ["O", 0.0522, 0.1167, 0.3335], ["Ho", 0.3982, 0.7917, 0.2644], ["Ta", 0.6274, 0.4635, 0.7557], ["O", 0.7522, 0.9893, 0.1496], ["O", 0.5876, 0.5605, 0.6053], ["O", 0.9131, 0.6607, 0.2735], ["O", 0.2204, 0.1387, 0.6335], ["Ta", 0.9832, 0.2696, 0.3715], ["Ta", 0.8765, 0.7194, 0.8782], ["O", 0.8916, 0.056, 0.9621], ["O", 0.8671, 0.7601, 0.7162], ["O", 0.297, 0.3531, 0.9167], ["O", 0.6835, 0.374, 0.8945], ["O", 0.8879, 0.2326, 0.2235], ["O", 0.1588, 0.4031, 0.7259], ["Ta", 0.5611, 0.9465, 0.6679], ["O", 0.3827, 0.737, 0.4866], ["O", 0.552, 0.2042, 0.1934], ["Ho", 0.7274, 0.4803, 0.4943], ["O", 0.9658, 0.8726, 0.1967], ["O", 0.7308, 0.6874, 0.4834], ["O", 0.8224, 0.3084, 0.4283], ["O", 0.5466, 0.7763, 0.6863], ["Ta", 0.4182, 0.2298, 0.2864], ["O", 0.2084, 0.8542, 0.2711], ["O", 0.477, 0.4756, 0.8158], ["O", 0.3806, 0.3061, 0.658], ["O", 0.4184, 0.4037, 0.2719], ["Ta", 0.3226, 0.4219, 0.7599], ["O", 0.1155, 0.0906, 0.0835], ["O", 0.4895, 0.2512, 0.4433], ["O", 0.6461, 0.4542, 0.3224], ["Ta", 0.064, 0.7526, 0.2677], ["Ho", 0.7139, 0.0014, 0.9267], ["Ta", 0.0073, 0.483, 0.7131], ["O", 0.5332, 0.6557, 0.3511], ["O", 0.1113, 0.191, 0.8642], ["O", 0.0493, 0.4023, 0.3006], ["Ho", 0.2374, 0.4714, 0.233], ["Ta", 0.1953, 0.2467, 0.0041], ["O", 0.2307, 0.5595, 0.4075], ["Ho", 0.7255, 0.1699, 0.5526], ["Ta", 0.6029, 0.0205, 0.2304], ["Ho", 0.9307, 0.0632, 0.1573], ["O", 0.3116, 0.5677, 0.6642], ["O", 0.3692, 0.8699, 0.0783], ["Ta", 0.5663, 0.7206, 0.5204], ["O", 0.0787, 0.7467, 0.4383], ["Ho", 0.2143, 0.0506, 0.2557], ["Ta", 0.2363, 0.661, 0.5392], ["O", 0.9498, 0.3226, 0.7397], ["Ta", 0.0408, 0.1948, 0.6738], ["Ho", 0.713, 0.2975, 0.2409], ["Ho", 0.9199, 0.7058, 0.5419], ["Ta", 0.2278, 0.9662, 0.6887], ["O", 0.5458, 0.1224, 0.6152], ["O", 0.3321, 0.1294, 0.0003], ["O", 0.5911, 0.8548, 0.2436], ["O", 0.1223, 0.6268, 0.1712], ["Ho", 0.0596, 0.9899, 0.9159], ["O", 0.9669, 0.5599, 0.854], ["O", 0.5752, 0.4271, 0.0927], ["Ta", 0.5254, 0.5379, 0.2211], ["O", 0.2992, 0.1574, 0.4076], ["O", 0.5866, 0.8917, 0.5004], ["O", 0.2042, 0.8202, 0.6208], ["O", 0.8882, 0.52, 0.5915], ["Ho", 0.9728, 0.5047, 0.1344], ["O", 0.6866, 0.1023, 0.3589], ["O", 0.7613, 0.8209, 0.9579], ["O", 0.1151, 0.3815, 0.0667], ["O", 0.3809, 0.9921, 0.6112], ["O", 0.2688, 0.2478, 0.1913], ["O", 0.507, 0.9647, 0.8336], ["O", 0.7094, 0.9992, 0.7189], ["O", 0.0672, 0.0109, 0.7189], ["O", 0.2653, 0.9466, 0.8525], ["O", 0.4266, 0.0371, 0.2667], ["O", 0.0052, 0.8035, 0.9283], ["O", 0.3759, 0.6125, 0.1804], ["O", 0.558, 0.0267, 0.0481]]}, "run_times": ["r²SCAN and HSE06 on the channel's crystal in our DFT code (8 atoms): 8 s on 16 vCPUs (Intel Xeon).", "melt, quench and vibrations of the glass with PET-MAD, 6 runs (93 atoms): 1,452 to 2,060 s each on 4 vCPUs (AMD EPYC).", "r²SCAN relaxation of the glass in our DFT code, 6 runs (93 atoms): 147 to 816 s each on 16 vCPUs (AMD EPYC, Intel Xeon).", "levels of the glass in our DFT code, once with HSE06 and twice with dielectric-dependent PBE0, 6 runs (93 atoms): 201 to 364 s each on 16 vCPUs (AMD EPYC, Intel Xeon).", "melt and quench of the insulator on the channel with PET-MAD, 10 runs (273 atoms): 1,102 to 1,738 s each on 16 vCPUs (AMD EPYC).", "r²SCAN relaxation of the stack in our DFT code, 10 runs (369 atoms): 293 to 980 s each on 16 vCPUs (Intel Xeon)."]}